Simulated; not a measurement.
{"formula": "BaV13O18", "space_group": "P1", "property": "effective masses", "method": {"name": "r²SCAN+U without spin–orbit coupling or phonons, as the bare bands' conductivity masses, averaged over each edge's carriers at 300 K", "program": "The DFT code and BoltzTraP2 26.3.1"}, "notes": ["A carrier's mass is the harmonic mean over directions.", "The distance to the next band is the least at one k-point, among the states within 0.1 eV of the edge.", "A density-of-states mass is that of one band with both spins which would hold as many carriers.", "The moments are held in their order, which a real crystal may have lost at 300 K. Another order, even of nearly the same energy, can halve or double a heavy mass.", "These masses can depend strongly on the U, and with the same U two codes differed by a quarter in one of our tests. Real carriers in such a crystal may hop as small polarons, which are left out.", "Coordinates of k are in the reciprocal axes of the conventional cell.", "The remaining notes are on the crystal's structure and ground state.", "In our tests on oxides, the gap in r²SCAN with a U missed measured ones by 0.5 eV on average, and was about as often too wide as too narrow.", "r²SCAN+U can choose the wrong magnetic order, or give one to a crystal that really has none.", "With a U, an order of the d orbitals can distort a crystal far more than it really does."], "caution": "Some of these results are doubtful; see the notes after them.", "values": {"electron_mass_mₑ": 16, "electron_masses_by_direction_mₑ": {"at 34° from the normal to the ab plane": 8.7, "at 25° from the normal to the bc plane": 22, "at 34° from c": 40}, "electron_density_of_states_mass_mₑ": 7.3, "effective_density_of_conduction_states_at_300_K_per_cm3": 5e+20, "conduction_bottom_at": "zone-boundary point k = (0, 0.5, 0)", "distance_to_the_next_conduction_band_of_its_spin_eV": 0.02, "distance_to_the_conduction_bottom_of_the_other_spin_eV": 0.06, "hole_mass_mₑ": 15, "hole_masses_by_direction_mₑ": {"at 41° from the normal to the ac plane": 8.4, "at 45° from a": 17, "at 35° from the normal to the ab plane": 38}, "hole_density_of_states_mass_mₑ": 9.7, "effective_density_of_valence_states_at_300_K_per_cm3": 7.6e+20, "valence_top_at": "zone-boundary point k = (−0.5, 0.5, 0.5)", "distance_to_the_next_valence_band_of_its_spin_eV": 0.01, "distance_to_the_valence_top_of_the_other_spin_eV": 0.18}, "structure": {"cell": {"a": 7.205, "b": 7.786, "c": 7.819, "alpha": 110.62, "beta": 107.99, "gamma": 107.72}, "sites": [["Ba", "1a", 0, 0, 0], ["V", "1a", 0.0744, 0.5134, 0.1891], ["V", "1a", 0.1263, 0.19, 0.6779], ["V", "1a", 0.2405, 0.5766, 0.6335], ["V", "1a", 0.3342, 0.9506, 0.573], ["V", "1a", 0.4002, 0.6309, 0.0528], ["V", "1a", 0.4379, 0.3215, 0.5112], ["V", "1a", 0.4988, 0.0067, 0.9941], ["V", "1a", 0.5608, 0.6785, 0.4842], ["V", "1a", 0.6001, 0.3535, 0.9405], ["V", "1a", 0.6676, 0.0575, 0.4292], ["V", "1a", 0.7667, 0.4245, 0.3627], ["V", "1a", 0.8732, 0.802, 0.3085], ["V", "1a", 0.9227, 0.4863, 0.8046], ["O", "1a", 0.0508, 0.669, 0.4512], ["O", "1a", 0.114, 0.3774, 0.9379], ["O", "1a", 0.1626, 0.0625, 0.4214], ["O", "1a", 0.2259, 0.7314, 0.8948], ["O", "1a", 0.2605, 0.4352, 0.3748], ["O", "1a", 0.3096, 0.0967, 0.835], ["O", "1a", 0.3832, 0.7844, 0.3257], ["O", "1a", 0.4084, 0.4561, 0.7835], ["O", "1a", 0.499, 0.8293, 0.7221], ["O", "1a", 0.5027, 0.1727, 0.2737], ["O", "1a", 0.5881, 0.5374, 0.2092], ["O", "1a", 0.6195, 0.2157, 0.667], ["O", "1a", 0.665, 0.8994, 0.1631], ["O", "1a", 0.742, 0.5654, 0.6185], ["O", "1a", 0.7855, 0.2624, 0.1064], ["O", "1a", 0.8269, 0.9375, 0.566], ["O", "1a", 0.8819, 0.6208, 0.0478], ["O", "1a", 0.9561, 0.3322, 0.5469]], "relaxed_in": "r²SCAN+U (U = 1 eV on V)", "starting_structure": "a measured one from the Crystallography Open Database"}, "ground_state": {"method": "r²SCAN+U", "program": "dft", "energy_above_hull_meV_per_atom": 2, "magnetic_order": "ferrimagnetic", "kind_of_order_is_decided_in_this_method": false}, "notes_on_the_results": {"notes": ["HSE06 puts the conduction bottom at Γ, so the electrons' masses may differ from these.", "HSE06 puts the valence top near k = (0.02, −0.48, 0.36), so the holes' masses may differ from these.", "The gap of these bands, 0.62 eV, is well under HSE06's, 1.43, but HSE06 can overstate the gaps of such compounds, so either may be the nearer.", "The remaining notes are on the crystal's structure and ground state.", "Its volume ends 7% larger than in the measured structure from which it began, which is beyond the usual error.", "The crystal's relaxation began in space group R-3 with 32 atoms in the primitive cell, and didn't keep that symmetry.", "The magnetic order is undecided, since the runs disagree on how the lowest states rank."], "on_the_method": {"known_error": "We have no test on magnets or on bands as narrow as its electrons' and holes', whose masses depend strongly on the functional and the U, and whose real carriers often hop as small polarons."}}, "run_times": {"this_property": ["r²SCAN+U single point with band energies, 5 runs (32 atoms, 5×5×5 k-mesh, spin-polarised): from 5.2 min to 6.7 min (both of those: bands at 320 k-points) on 16 vCPUs, summing to 30 min.", "BoltzTraP2, band interpolation and Boltzmann transport (32 atoms, 20 bands, 393 irreducible k-points): 14 s on 4 vCPUs (AMD EPYC).", "Together these used 8.1 vCPU-hours."]}}